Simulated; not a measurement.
{"formula": "Y2NiMnO6", "space_group": "P2_1/c", "property": "Raman spectrum", "method": {"name": "harmonic modes at Γ, from force constants by displacements in r²SCAN+U, and Raman tensors by perturbation theory in PBEsol, with Placzek's formula for a powder's areas at 532 nm and 300 K, off resonance", "program": "The DFT code, with our own scripts for the modes, their symmetries and their areas", "known_error": "In our tests on 11 magnets with a gap, ten of them with a U, half of 62 measured Raman lines were met within 1.2%, and nine in ten within 3.8%."}, "notes": ["Strongest means of largest area. Widths aren't calculated, and a narrow line may stand taller.", "At third order the DFT code takes a magnet only in a GGA without a U, whose gap is usually far too narrow, and the response may then be several times too large. So the lines' areas, the permittivity and any longitudinal frequency are unsettled, and nothing that rests on them counts as a value.", "Only a few kinds of bond are examined in naming a mode's motion, so it may also stretch others.", "Scattering by magnons is left out.", "The remaining notes are on the crystal's structure and ground state.", "In our tests on oxides, the gap in r²SCAN with a U missed measured ones by 0.5 eV on average, and was about as often too wide as too narrow.", "r²SCAN+U can choose the wrong magnetic order, or give one to a crystal that really has none."], "caution": "Some of these results are doubtful; see the notes after them.", "structure": {"cell": {"a": 5.225, "b": 5.543, "c": 9.104, "beta": 124.6}, "sites": [["Y", "4e", 0.2303, 0.0707, 0.7489], ["Ni", "2a", 0, 0, 0], ["Mn", "2d", 0.5, 0, 0.5], ["O", "4e", 0.1515, 0.1874, 0.4488], ["O", "4e", 0.2613, 0.7084, 0.444], ["O", "4e", 0.3637, 0.035, 0.2582]], "relaxed_in": "r²SCAN+U (U = 2.4 eV on Ni and 1.7 eV on Mn)", "starting_structure": "a calculated one from the Materials Project"}, "values": {"lines_allowed_by_symmetry": 24, "strongest_line_cm-1": null, "strongest_line_percent_of_area": null, "strongest_line_efficiency_1e-9_per_cm_per_sr": null, "total_efficiency_1e-9_per_cm_per_sr": null, "lines": [{"frequency_cm-1": 140, "symmetry": "Bg", "area_percent_of_strongest": null, "kinetic_energy_and_motion": "Y 92%"}, {"frequency_cm-1": 145, "symmetry": "Ag", "area_percent_of_strongest": null, "kinetic_energy_and_motion": "Y 91%"}, {"frequency_cm-1": 173, "symmetry": "Ag", "area_percent_of_strongest": null, "kinetic_energy_and_motion": "Y 94%"}, {"frequency_cm-1": 181, "symmetry": "Ag", "area_percent_of_strongest": null, "kinetic_energy_and_motion": "Y 81%, O 19%"}, {"frequency_cm-1": 190, "symmetry": "Bg", "area_percent_of_strongest": null, "kinetic_energy_and_motion": "Y 68%, O 32%"}, {"frequency_cm-1": 218, "symmetry": "Bg", "area_percent_of_strongest": null, "kinetic_energy_and_motion": "Y 94%"}, {"frequency_cm-1": 267, "symmetry": "Bg", "area_percent_of_strongest": null, "kinetic_energy_and_motion": "O 80%, Y 20%"}, {"frequency_cm-1": 279, "symmetry": "Ag", "area_percent_of_strongest": null, "kinetic_energy_and_motion": "O 80%, Y 20%"}, {"frequency_cm-1": 310, "symmetry": "Ag", "area_percent_of_strongest": null, "kinetic_energy_and_motion": "O 93%"}, {"frequency_cm-1": 312, "symmetry": "Bg", "area_percent_of_strongest": null, "kinetic_energy_and_motion": "O 95%"}, {"frequency_cm-1": 349, "symmetry": "Bg", "area_percent_of_strongest": null, "kinetic_energy_and_motion": "O 90%"}, {"frequency_cm-1": 350, "symmetry": "Ag", "area_percent_of_strongest": null, "kinetic_energy_and_motion": "O 98%"}, {"frequency_cm-1": 418, "symmetry": "Bg", "area_percent_of_strongest": null, "kinetic_energy_and_motion": "O 95%"}, {"frequency_cm-1": 420, "symmetry": "Ag", "area_percent_of_strongest": null, "kinetic_energy_and_motion": "O 96%"}, {"frequency_cm-1": 467, "symmetry": "Ag", "area_percent_of_strongest": null, "kinetic_energy_and_motion": "O 100%"}, {"frequency_cm-1": 486, "symmetry": "Ag", "area_percent_of_strongest": null, "kinetic_energy_and_motion": "O 100%"}, {"frequency_cm-1": 490, "symmetry": "Bg", "area_percent_of_strongest": null, "kinetic_energy_and_motion": "O 99%; stretches Ni–O"}, {"frequency_cm-1": 507, "symmetry": "Bg", "area_percent_of_strongest": null, "kinetic_energy_and_motion": "O 99%"}, {"frequency_cm-1": 515, "symmetry": "Ag", "area_percent_of_strongest": null, "kinetic_energy_and_motion": "O 100%; stretches Mn–O and Ni–O"}, {"frequency_cm-1": 521, "symmetry": "Ag", "area_percent_of_strongest": null, "kinetic_energy_and_motion": "O 100%; stretches Mn–O"}, {"frequency_cm-1": 547, "symmetry": "Bg", "area_percent_of_strongest": null, "kinetic_energy_and_motion": "O 100%"}, {"frequency_cm-1": 607, "symmetry": "Bg", "area_percent_of_strongest": null, "kinetic_energy_and_motion": "O 99%; stretches Ni–O and Mn–O"}, {"frequency_cm-1": 638, "symmetry": "Bg", "area_percent_of_strongest": null, "kinetic_energy_and_motion": "O 98%; stretches Mn–O and Ni–O"}, {"frequency_cm-1": 645, "symmetry": "Ag", "area_percent_of_strongest": null, "kinetic_energy_and_motion": "O 100%; stretches Mn–O and Ni–O"}], "optical_modes_by_where_symmetry_allows_them": {"Raman": "12Ag + 12Bg", "infrared": "17Au + 16Bu"}, "mean_electronic_permittivity_in_PBEsol": null}, "ground_state": {"method": "r²SCAN+U", "program": "dft", "energy_above_hull_meV_per_atom": 0, "magnetic_order": "ferromagnetic"}, "notes_on_the_results": {"notes": ["By the unsettled areas, the line of largest area, at 645 cm⁻¹ and of symmetry Ag, has an efficiency of 19995 × 10⁻⁹ per cm and steradian, and 63% of the area of all the lines. Together, they have 31807 × 10⁻⁹ per cm and steradian.", "In the vibration at 645 cm⁻¹, with the largest move of an atom taken as 0.1 Å, the first-order changes of length include +0.08 to +0.10 Å for Mn–O (1.90 to 1.92 Å long, and changing most at 1.90), −0.09 to −0.07 Å for Ni–O (2.03 to 2.07 Å long, and changing most at 2.03) and −0.04 to +0.01 Å for Y–O (2.24 to 2.65 Å long, and changing most at 2.29).", "For the three strongest lines by the unsettled areas, the sites with at least 15% of the kinetic energy are: O3 (43%), O2 (28%) and O1 (28%) in the Ag line at 645 cm⁻¹; O1 (48%) and O2 (44%) in the Bg line at 490 cm⁻¹; O1 (65%) and O3 (28%) in the Ag line at 515 cm⁻¹. An element's sites are numbered in the structure's order.", "With a least direct gap of only 0.86 eV in PBEsol, the Raman strengths are rough, and in our test a gap of 1.2 eV gave ZnO the wrong strongest line. They grow fast as a gap narrows, so any error in the gap shows in them, and a laser of 2.33 eV that is near the real gap, or above it, gives other strengths, by resonance.", "A separate calculation of its harmonic spectrum, by frozen waves, found no imaginary mode at its own wavevectors."]}, "run_times": {"this_property": ["r²SCAN+U finite-difference Γ-point phonons with their ground state (20 atoms, 72 k-points, spin-polarised): 12 min on 16 vCPUs (AMD EPYC).", "PBEsol single point (20 atoms, 48 k-points, spin-polarised): 13 s on 4 vCPUs (AMD EPYC).", "PBEsol single point (20 atoms, 200 k-points, spin-polarised): 17 s on 16 vCPUs (AMD EPYC).", "PBEsol DFPT Raman tensors and χ⁽²⁾ with their ground state (20 atoms, 60 k-points, 480-point k-mesh for the field's response in a reduced basis, spin-polarised): 65 min on 32 vCPUs (AMD EPYC).", "PBEsol single point with band energies, 2 runs (20 atoms, 200 k-points, spin-polarised): 19 s (bands at 66 k-points) and 26 s (bands at 182 k-points) on 16 vCPUs (AMD EPYC).", "Together these used 38 vCPU-hours."]}}